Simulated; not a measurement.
{"formula": "MnAu5Zn6", "space_group": "Immm", "property": "magnetic moments under pressure", "method": {"name": "r²SCAN, from cells of slightly less and more volume with the shape and atoms relaxed, at 0 K", "program": "dft", "known_error": "In our tests of r²SCAN on three strongly magnetic metals, the net moment's fall with pressure was within 12% of the measured one in two of them, but three times too small in YFe₂, and in 29 crystals whose d ln m/d ln V was 1 or more, another meta-GGA found no magnetic order in half, and typically differed by a factor of two in the rest."}, "notes": ["The values leave out spin–orbit coupling.", "The remaining notes are on the crystal's structure and ground state.", "r²SCAN can give a metal moments that are too large, or that the real one lacks, and can choose the wrong order."], "values": {"log_moment_slope_with_log_volume": 0.34, "hydrostatic_bulk_modulus_GPa": 123}, "structure": {"cell": {"a": 4.129, "b": 7.279, "c": 12.378}, "sites": [["Mn", "2a", 0, 0, 0], ["Au", "2d", 0.5, 0, 0.5], ["Au", "4i", 0, 0, 0.3221], ["Au", "4j", 0.5, 0, 0.1519], ["Zn", "4h", 0, 0.2365, 0.5], ["Zn", "8l", 0, 0.2581, 0.1666]], "relaxed_in": "r²SCAN", "starting_structure": "a calculated one from the Alexandria database"}, "ground_state": {"method": "r²SCAN", "program": "dft", "energy_above_hull_meV_per_atom": 27, "magnetic_order": "ferromagnetic"}, "notes_on_the_results": {"notes": ["With 2% less and more volume (steps of 0.02 in ln V), and the shape and atoms relaxed, in the same magnetic order, the pressure changes by +2.60 and −2.32 GPa, which is a bulk modulus of 123 GPa. Each 1% of volume changes a by 0.38%, b by 0.29% and c by 0.33%.", "The integral of the spin density's size, which is 0.40 μB per atom, changes by −0.70% when squeezed and by +0.66% when stretched, so d ln m/d ln V is 0.34. The net moment changes by −0.033 and +0.031 μB per formula unit."]}, "run_times": {"this_property": ["r²SCAN relaxation in a fixed cell, 8 runs (12 atoms, 480 k-points, spin-polarised): from 31 s to 83 s (both of those: 4 steps) on 16 vCPUs, summing to 6.8 min."]}}